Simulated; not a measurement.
{"formula": "AgRhO2", "space_group": "R-3m", "property": "point defect", "of": {"defect": "interstitial H"}, "method": {"name": "r²SCAN supercell at one k-point, searched from several starting structures in PBEsol, corrected for its size, and set against HSE06's band edges", "program": "VASP 6.6.1, with our DFT code for the band edges and the permittivity, and pydefect 0.10.1 for the correction", "known_error": "Hydrogen's levels were 0.07 eV from measured ones on average in eight semiconductors; formation energies were 0.5 eV off for Schottky and Frenkel pairs, nearly all in halides, and a like calculation of neutral oxygen vacancies was 0.8 eV off."}, "notes": ["Charges from +1 to −1 were calculated, in a supercell of 72 atoms whose images lie 9.9 Å apart. There, at one mean-value k-point, away from Γ, VASP relaxed eleven defect structures with PBEsol, and then, with r²SCAN, the best at each charge that the defect held. A relaxation stops, often at its first step in the second functional, once it is predicted to gain under 4 meV more in the first or 8 meV in the second, and that gain is counted. One that runs out of steps may have up to 50 meV left. The size correction (after Kumagai and Oba) uses a static permittivity of 11.8 to 12.4 by axis.", "This method has missed carriers that trap themselves on low-spin Co in its oxides, so it may miss one on Rh here, and a level near a band edge may in truth be deeper.", "H₂ and O₂ are taken as no richer than at 1000 K and 1 bar, and all else is at 0 K. Steam and hydrogen's other gaseous compounds are counted only as solids at 0 K, so in a crystal that hydrogen reduces easily the true formation energy is higher.", "Only its likeliest places were calculated, so a lower one may have been missed. Only the nearest neighbours are listed, so longer bonds may be left out.", "The remaining notes are on the crystal's structure and ground state.", "r²SCAN puts Cu's and Ag's filled d levels too high, so such a compound's gap is typically 0.8 to 1.5 eV too narrow, and can close."], "caution": "Some of these results are doubtful; see the notes after them.", "structure": {"cell": {"a": 3.075, "c": 18.684}, "sites": [["Ag", "3a", 0, 0, 0], ["Rh", "3b", 0, 0, 0.5], ["O", "6c", 0, 0, 0.1126]], "relaxed_in": "r²SCAN", "starting_structure": "a calculated one from the Materials Project"}, "values": {"host_band_gap_eV": 2.11, "stable_charges": [1, -1], "further_charges_may_be_stable": true, "transition_levels": [{"charges": "+1/-1", "above_valence_band_eV": null, "below_conduction_band_eV": null}], "formation_energy_with_fermi_level_at_valence_band_top_eV": {"+1": 1.13, "-1": 4.7}, "formation_energy_with_fermi_level_in_mid_gap_eV": 2.19, "growth_for_these_energies": {"favours_the_defect": "most", "chemical_potentials_from_elements_at_0_K_eV": {"H": -1.21}, "in_equilibrium_with": ["elemental Ag", "solid RhO(OH) from Alexandria"]}}, "ground_state": {"method": "r²SCAN", "program": "our DFT code", "energy_above_hull_meV_per_atom": 0, "magnetic_order": "none"}, "notes_on_the_results": {"notes": ["Aligned by the mean electrostatic potential, HSE06's valence-band top lies 0.87 eV below r²SCAN's, and its conduction-band bottom 0.42 eV above r²SCAN's, whose gap is 0.82 eV with the supercell's settings. Unless it is said below, a deep level stays put while those edges move, so its depth changes by that edge's shift.", "At a charge of −1 the electron has a wide orbital made of the band's own states, so that electron's energy is counted from the conduction-band bottom, and moves with it from r²SCAN to HSE06. It isn't clear whether one of its orbitals shifts with a band edge from r²SCAN to HSE06, which leaves its donor level (between 0.32 and 0.93 eV below the conduction-band bottom) and its acceptor level (between 1.79 and 2.11 eV above the valence-band top) unsettled.", "At a charge of +1, it has 1 O at 0.99 Å. At a charge of −1, it has 3 Ag at 1.83 to 1.86 Å.", "From H₂ gas at 1000 K and 1 bar, whatever else that would form, H⁺ costs 0.63 eV with the Fermi level at the valence-band top.", "At a charge of −1 the defect can capture a hole from the valence-band top, which frees 1.53 eV. Its luminescence isn't settled, since its level (0/−1) turns on whether one of its orbitals moves with a band edge, which is in doubt, so these numbers are only for information. The atoms then move, by 0.7 amu^½ Å in mass-weighted distance, and give 0.05 eV to phonons, so the emission peaks at 1.48 eV. Of that relaxation, 0.02 eV is the correction for the cell's size, mostly for the ions' polarisation beyond it. The motion and its forces are only those within the cell. They relax too little within the cell for the phonons' energy to be told from noise, but by a classical estimate the band is 0.12 eV wide at half its height at 300 K. As it came, that energy is 47 meV, for a Huang–Rhys factor of 1.0, which is only for information. The two states' parabolas cross 11.5 eV up, which is the classical barrier to capture without light. Any error in HSE06's gap passes into these energies. This capture is at the level (0/−1), 1.53 eV above the valence-band top and 0.58 eV below the conduction-band bottom. That isn't among the levels above, since the state at a charge of 0 misses being stable by 0.26 eV where it comes nearest. In that state, with one unpaired electron and 38% of the atoms' spin on three Ag and one H, it has 3 Ag at 1.84 Å.", "These numbers aren't settled, and are only for information. With the Fermi level at the valence-band top, the formation energy came out at 3.17 eV at a charge of 0. Counted from the valence-band top, the runs put the level (+1/−1) at 1.79 eV."]}, "run_times": {"this_property": ["Our DFT code, r²SCAN single point (4 atoms, 256 k-points): 4 s on 4 vCPUs (AMD EPYC).", "Our DFT code, HSE06 single point with band energies (4 atoms, 432 k-points, bands at 4 k-points): 52 s on 16 vCPUs (AMD EPYC).", "Our DFT code, r²SCAN single point with band energies (4 atoms, 432 k-points, bands at 4 k-points): 4 s on 4 vCPUs (AMD EPYC).", "Our DFT code, r²SCAN DFPT Γ-point phonons, permittivity and Born charges with their ground state (4 atoms, 400 k-points, further k-points of its own for the field's response): 33 s on 4 vCPUs (Intel Xeon).", "pydefect, finite-size charge corrections, 12 runs: 2 to 3 s each on 4 vCPUs, summing to 35 s.", "Its runs, timed or not, include those on the perfect crystal, and any on an element, but not those behind its hull of competing phases."]}}